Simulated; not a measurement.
{"formula": "MnInPaO6", "space_group": "P312", "property": "band gap", "method": {"name": "HSE06, without phonons or spin–orbit coupling, but for the values that name the coupling", "program": "dft", "known_error": "In our tests on 44 magnetic insulators of 3d metals, HSE06 missed the measured gap, mostly an edge of absorption, by 0.7 eV on average, and was usually too wide."}, "notes": ["Whether the gap is direct is judged in the zone of the magnetic cell, which is twice as large as the crystal's primitive cell and folds its bands.", "Excitations within a partly filled d shell can absorb light far below this gap.", "That is with the moments along c, and is only an estimate, since a magnet's band edges may be other states in the two methods.", "The remaining notes are on the crystal's structure and ground state.", "Few compounds of Pa have been made, so a missing competing phase is likelier than usual.", "r²SCAN+U can choose the wrong magnetic order, or give one to a crystal that really has none."], "structure": {"cell": {"a": 5.189, "c": 4.745}, "sites": [["Mn", "1a", 0, 0, 0], ["In", "1c", "1/3", "2/3", 0], ["Pa", "1f", "2/3", "1/3", 0.5], ["O", "6l", 0.3067, 0.0069, 0.7691]], "relaxed_in": "r²SCAN+U (U = 1.7 eV on Mn)", "starting_structure": "a calculated one from the Alexandria database"}, "values": {"band_gap_eV": 3.51, "gap_type": "indirect", "least_direct_gap_eV": 3.64, "band_gap_with_spin_orbit_eV": 3.37, "sizes_of_the_largest_moments_within_atomic_spheres_μB": {"Mn": 2.68}}, "ground_state": {"method": "r²SCAN+U", "program": "dft", "energy_above_hull_meV_per_atom": 69, "band_gap_eV": 2.36, "band_gap_with_spin_orbit_eV": 2.23, "magnetic_order": "antiferromagnetic"}, "notes_on_the_results": {"notes": ["The gap with spin–orbit coupling is HSE06's, less the 0.14 eV that the coupling takes from the gap in r²SCAN+U on this structure."]}, "run_times": {"this_property": ["HSE06 single point with band energies (18 atoms, 48 k-points, bands at 6 k-points, spin-polarised): 7.0 min on 16 vCPUs (Intel Xeon)."]}}